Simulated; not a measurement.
{"formula": "KH", "space_group": "Fm-3m", "property": "Seebeck coefficient against doping and temperature", "of": {"carriers": "electrons"}, "method": {"name": "Boltzmann equation at a constant relaxation time, on r²SCAN's bands with spin–orbit coupling", "program": "The DFT code and BoltzTraP2 26.3.1", "known_error": "In our only tests with gaps over 1 eV in r²SCAN, on three oxides and TiCoSb, whose gaps reach 2.2 eV, it fell short of all 14 measured coefficients, typically by a third."}, "notes": ["BoltzTraP2 interpolated the bands from 172 k-points that symmetry leaves distinct, and misses further points near the edges by about 1 meV.", "Each mass is that of one parabolic band with as many electrons and the same conductivity or Seebeck coefficient.", "While one sign of carrier conducts, the coefficient depends on how the relaxation time changes with energy, and not on its length. The second set of values has scattering in proportion to the density of states, which in doped crystals missed measurements by more, nearly always falling short, and sometimes had the wrong sign.", "The highest power factor is sought among the dopings of 10¹⁷ to 10²¹ per cm³ that give the coefficient the carriers' own sign, and leave the Fermi level within 0.5 eV of the gap.", "Doping only moves the Fermi level in the static crystal's bands, which is crude at 10²¹ per cm³. Phonon drag and polarons are left out, and whether the crystal can be so doped or so heated isn't calculated.", "The remaining notes are on the crystal's structure and ground state.", "The gap in r²SCAN is typically 20 to 30% too narrow, by our tests."], "caution": "The crystal's structure or ground state is in some doubt; see the notes after the results.", "values": {"net_doping_per_cm3": [1e+18, 1e+19, 1e+20, 1e+21], "seebeck_coefficient_microvolt_per_K": {"300 K": [-539, -343, -159, -43], "600 K": [-630, -432, -239, -84], "900 K": [-683, -485, -290, -118]}, "seebeck_coefficient_with_scattering_by_density_of_states_microvolt_per_K": {"300 K": [-490, -295, -121, -26], "600 K": [-582, -384, -195, -54], "900 K": [-634, -436, -242, -80]}, "conductivity_over_relaxation_time_1e18_per_ohm_m_s": {"300 K": [0.053, 0.53, 5.2, 49], "600 K": [0.052, 0.51, 5.1, 49], "900 K": [0.05, 0.5, 5.0, 48]}, "fermi_level_above_the_conduction_band_bottom_eV": {"300 K": [-0.1, -0.04, 0.04, 0.24], "600 K": [-0.25, -0.13, 0.0, 0.23], "900 K": [-0.42, -0.24, -0.05, 0.22]}, "conductivity_mass_in_electron_masses": {"300 K": [0.53, 0.53, 0.54, 0.57], "600 K": [0.55, 0.55, 0.55, 0.58], "900 K": [0.56, 0.56, 0.56, 0.59]}, "seebeck_mass_in_electron_masses": {"300 K": [1.4, 1.4, 1.4, 1.5], "600 K": [1.4, 1.4, 1.4, 1.5], "900 K": [1.4, 1.4, 1.4, 1.5]}, "highest_power_factor_over_relaxation_time_1e10_W_per_m_K2_s": {"300 K": 13, "600 K": 37, "900 K": 67}, "doping_at_that_power_factor_per_cm3": {"300 K": 2e+20, "600 K": 4e+20, "900 K": 8e+20}, "seebeck_coefficient_at_that_power_factor_microvolt_per_K": {"300 K": -130, "600 K": -134, "900 K": -135}, "gap_of_these_bands_eV": 3.88}, "structure": {"cell": {"a": 5.658}, "sites": [["K", "4a", 0, 0, 0], ["H", "4b", 0.5, 0.5, 0.5]], "relaxed_in": "r²SCAN", "starting_structure": "a measured one from the Crystallography Open Database"}, "ground_state": {"method": "r²SCAN", "program": "dft", "energy_above_hull_meV_per_atom": 0, "magnetic_order": "none"}, "notes_on_the_results": {"notes": ["The bands have a gap of 3.88 eV, against a gap of 3.88 eV without spin–orbit coupling.", "Within 0.3 eV of their bottom, the conduction bands have minima at L (4 valleys). Valleys with a barrier of under 15 meV between them count as one.", "The remaining notes are on the crystal's structure and ground state.", "Learned potentials relaxed some other structures of this formula and put them higher, and DFT didn't calculate them, so one may still be lower."]}, "run_times": {"this_property": ["r²SCAN+SOC single point with band energies, 3 runs (2 atoms, 6×6×6 k-mesh): from 5 s (bands at 35 k-points) to 6 s (bands at 68 k-points) on 4 vCPUs (AMD EPYC), summing to 16 s.", "BoltzTraP2, band interpolation and Boltzmann transport (2 atoms, 2 bands, 172 irreducible k-points): 7 s on 4 vCPUs (AMD EPYC).", "BoltzTraP2, band interpolation and search for valleys (2 atoms, 2 bands, 172 irreducible k-points): 4 s on 4 vCPUs (AMD EPYC).", "Together these used 1.8 vCPU-minutes."]}}